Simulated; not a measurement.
{"formula": "C12H10BrCuN6", "space_group": "P-1", "property": "spin–orbit splittings at the band edges", "method": {"name": "r²SCAN with spin–orbit coupling", "program": "dft", "known_error": "In our tests on 11 semiconductors with no atom heavier than tellurium, r²SCAN's split-off energies were typically 5% under the measured ones (in Carrier and Wei, arXiv:cond-mat/0403409), while its gaps are usually too narrow, and its spin splittings have had only one test against measurement (Sakano et al., arXiv:1205.3005)."}, "notes": ["The bands, and so the gap, were made self-consistent with spin–orbit coupling, with no atom moved.", "The crystal has an inversion, which with time reversal keeps every level twofold, so no band's spins are split.", "Coordinates of k are in the reciprocal axes of the conventional cell.", "The remaining notes are on the crystal's structure and ground state.", "r²SCAN binds monovalent Cu in halides too weakly against divalent Cu and the metal, by 0.3 to 0.5 eV for each Cu atom in our tests against measurement. So it makes the real CuCl, CuBr and CuI unstable, and halides with less Cu too stable.", "r²SCAN+rVV10 puts Cu's and Ag's filled d levels too high, so such a compound's gap is typically 0.6 to 1.1 eV too narrow, and can close."], "values": {"r²SCAN_gap_without_the_coupling_eV": 1.31, "r²SCAN_gap_with_the_coupling_eV": 1.3, "valence_top_at": "zone-boundary point k = (0.5, 0.5, −0.5)", "conduction_bottom_at": "zone-boundary point k = (0.5, −0.5, 0)", "valence_spin_splitting_meV": 0, "valence_spin_splitting_coefficient_α_eV_Å": 0, "conduction_spin_splitting_meV": 0, "conduction_spin_splitting_coefficient_α_eV_Å": 0}, "structure": {"cell": {"a": 7.326, "b": 9.185, "c": 9.574, "alpha": 97.81, "beta": 105.17, "gamma": 90.77}, "sites": [["Cu", "2i", 0.1399, 0.327, 0.3088], ["C", "2i", 0.1115, 0.6227, 0.2245], ["C", "2i", 0.1257, 0.775, 0.2445], ["C", "2i", 0.1556, 0.8513, 0.3846], ["C", "2i", 0.1554, 0.6173, 0.47], ["C", "2i", 0.1694, 0.7698, 0.4995], ["C", "2i", 0.1864, 0.842, 0.6475], ["C", "2i", 0.2526, 0.1655, 0.0631], ["C", "2i", 0.266, 0.0039, 0.8451], ["C", "2i", 0.3456, 0.1309, 0.9536], ["C", "2i", 0.4439, 0.6602, 0.9329], ["C", "2i", 0.454, 0.3676, 0.1702], ["C", "2i", 0.4991, 0.7782, 0.0447], ["N", "2i", 0.0701, 0.8206, 0.729], ["N", "2i", 0.1181, 0.9234, 0.8512], ["N", "2i", 0.1272, 0.5432, 0.335], ["N", "2i", 0.3153, 0.9536, 0.7196], ["N", "2i", 0.3022, 0.2818, 0.1675], ["N", "2i", 0.4833, 0.9901, 0.6864], ["H", "2i", 0.0885, 0.5597, 0.1163], ["H", "2i", 0.112, 0.8332, 0.1514], ["H", "2i", 0.1652, 0.9709, 0.4043], ["H", "2i", 0.1316, 0.098, 0.0655], ["H", "2i", 0.1707, 0.5514, 0.5578], ["H", "2i", 0.3223, 0.5882, 0.9256], ["H", "2i", 0.4239, 0.7997, 0.1279], ["H", "2i", 0.4578, 0.0756, 0.6258], ["H", "2i", 0.4802, 0.1007, 0.3732], ["H", "2i", 0.4918, 0.4608, 0.2572], ["Br", "2i", 0.3475, 0.2883, 0.5524]], "relaxed_in": "r²SCAN+rVV10", "starting_structure": "a measured one from the Crystallography Open Database"}, "ground_state": {"method": "r²SCAN+rVV10", "program": "dft", "energy_above_hull_meV_per_atom": 255, "magnetic_order": "none"}, "notes_on_the_results": {"notes": ["Without the coupling, neither edge is a threefold level that lies clear of the other bands, so no split-off energy is given.", "The remaining notes are on the crystal's structure and ground state.", "Its volume ends 7% smaller than in the measured structure from which it began. The calculation leaves out thermal and zero-point expansion."]}, "run_times": {"this_property": ["r²SCAN single point, 2 runs (60 atoms): 9 s (18 k-points) and 25 s (72 k-points) on 16 vCPUs (AMD EPYC).", "r²SCAN single point with band energies, 3 runs (60 atoms, 18 k-points): from 20 s (bands at 30 k-points) to 25 s (bands at 78 k-points) on 16 vCPUs (AMD EPYC), summing to 69 s.", "r²SCAN+SOC single point with band energies (60 atoms, 18 k-points, with a search for the band edges over many further k-points): 32 s on 16 vCPUs (AMD EPYC).", "Together these used 36 vCPU-minutes."]}}